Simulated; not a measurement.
{"formula": "ScZrPd", "space_group": "P4mm", "property": "orbital make-up of the electronic states", "method": {"name": "r²SCAN, with Löwdin's projections of the states", "program": "our DFT code", "known_error": "In our tests on 61 crystals, our DFT code and VASP agreed within 0.05 eV on a centre and 1 point on a share nine times in ten, but another choice of orbitals often changes a share by 10 to 60% of itself, and typically moves a centre by 0.1 eV, or by 0.3 for an early metal's d and 0.7 for a metal's p."}, "notes": ["Our DFT code projects the states on free atoms' orbitals, made orthogonal by Löwdin's method, and our own script averages over energy, so counts and shares are approximate.", "A shell's centre is the mean energy of the middle 80% of its filled states, over all its element's atoms, and its marks are the means around their 10% and 90% points. Its count includes its share of the bonds, so a formally empty shell has one too.", "Energies are from the Fermi level, and states are counted down to −12 eV, or −17 for Sc 3d and Zr 4d. A shell may have gaps between its marks, so its centre is a mean and needn't be a level. Weight in a distant band can pull a mark far out, and the centre too.", "Densities of states are of both spins, and are converged to about 5%, except beside narrow peaks and in dips. Those at the Fermi level are averaged over about 0.1 eV, so beside a steep edge they take in its tail.", "The rest of the states lies in shells that aren't named, such as most elements' outer s, or in no orbital, as between the atoms. Most metals' empty p shells aren't projected on, so their neighbours' counts and shares take in part of that weight.", "The d shell of Sc is wide enough to take in part of the neighbours' states, so its weight in the filled states and at the Fermi level can be too high."], "caution": "The crystal's structure or ground state is in some doubt; see the notes after the results.", "structure": {"cell": {"a": 3.27, "c": 11.189}, "sites": [["Sc", "1a", 0, 0, 0], ["Sc", "1a", 0, 0, 0.2959], ["Zr", "1a", 0, 0, 0.6026], ["Zr", "1b", 0.5, 0.5, 0.7923], ["Pd", "1b", 0.5, 0.5, 0.1488], ["Pd", "1b", 0.5, 0.5, 0.4437]], "relaxed_in": "r²SCAN", "starting_structure": "a calculated one from the Alexandria database"}, "values": {"filled_shells": {"Sc 3d": {"electrons_per_atom": 1.7, "centre_eV": -2.03, "lower_mark_eV": -4.4, "upper_mark_eV": -0.2}, "Zr 4d": {"electrons_per_atom": 3.1, "centre_eV": -1.44, "lower_mark_eV": -3.5, "upper_mark_eV": -0.3}, "Pd 4d": {"electrons_per_atom": 9.3, "centre_eV": -3.69, "lower_mark_eV": -4.5, "upper_mark_eV": -2.5}}, "states_at_the_fermi_level_per_eV_per_atom": 0.73, "mean_states_per_eV_per_atom_in_ranges_from_the_fermi_level": {"−1.5 to 0 eV": 0.82, "−0.3 to 0 eV": 0.84, "0 to 0.3 eV": 0.78, "0 to 1.5 eV": 1.16}, "shares_at_the_fermi_level_percent": {"Zr 4d": 35, "Sc 3d": 32, "Pd 4d": 9, "the rest": 23}, "states_at_the_fermi_level_per_eV_per_atom_of_its_element": {"Sc 3d": 0.72, "Zr 4d": 0.78, "Pd 4d": 0.2}}, "ground_state": {"method": "r²SCAN", "program": "our DFT code", "energy_above_hull_meV_per_atom": 52, "magnetic_order": "ferromagnetic", "kind_of_order_is_decided_in_this_method": false}, "notes_on_the_results": {"notes": ["Within 1.5 eV of the Fermi level the density of states, per eV and atom and averaged over about 0.1 eV, is highest (1.79) at +1.30 eV. Within 1.5 eV of the Fermi level it is lowest (0.67) at the lower end of that range.", "The remaining notes are on the crystal's structure and ground state.", "The magnetic order is undecided, since the lowest states are too close to rank with confidence. DFT often gives a metal weak moments that the real one lacks, so this one's may not be real."]}, "run_times": {"this_property": ["Our DFT code, r²SCAN single point with density of states (6 atoms, 484 k-points, 2,400-point k-mesh for the density of states, spin-polarised): 25 s on 16 vCPUs (AMD EPYC)."]}}